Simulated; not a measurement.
{"formula": "MnRhSb", "space_group": "F-43m", "property": "plasma frequency and Fermi velocity", "method": {"name": "r²SCAN", "program": "The DFT code and BoltzTraP2 26.3.1", "known_error": "In our tests on 28 metals, its plasma frequencies missed the measured ones by 13% in the median and were mostly too high, most of all in the magnets Fe and FeSn, at 1.7 and 2.6 times the measured."}, "notes": ["BoltzTraP2 interpolated the bands from 120 irreducible k-points. The sums over the Fermi surface are at 300 K, without spin–orbit coupling. The plasma frequency is Drude's, unscreened. All electrons are taken to have one mean free path λ, which isn't calculated. Correlations that make electrons heavier are left out.", "These are the figures of the magnetic order that is given, and can change much with that order.", "The remaining notes are on the crystal's structure and ground state.", "A real form can lie above another if it is made at high pressure or temperature. DFT can also misrank two forms, as r²SCAN puts rutile above anatase, and hcp Co above bcc.", "r²SCAN can give a metal moments that are too large, or that the real one lacks, and can choose the wrong order.", "r²SCAN's large moments on Mn made several metals' volumes over 5% too large in our tests."], "caution": "The crystal's structure or ground state is in some doubt; see the notes after the results.", "structure": {"cell": {"a": 6.101}, "sites": [["Mn", "4a", 0, 0, 0], ["Rh", "4c", 0.25, 0.25, 0.25], ["Sb", "4b", 0.5, 0.5, 0.5]], "relaxed_in": "r²SCAN", "starting_structure": "a measured one from the Crystallography Open Database"}, "values": {"plasma_frequency_eV": 5.52, "rms_fermi_velocity_1e5_m_per_s": 6.2, "resistivity_times_mean_free_path_1e-16_ohm_m2": 10.5, "spin_polarisation_of_current_percent": 43}, "ground_state": {"method": "r²SCAN", "program": "dft", "energy_above_hull_meV_per_atom": 27, "magnetic_order": "ferromagnetic", "kind_of_order_is_decided_in_this_method": false}, "notes_on_the_results": {"notes": ["The mean plasma frequency is 4.67 eV for the majority spin and 2.94 eV for the minority spin, which add in squares. In these sums the two spins have 0.30 and 0.27 states per eV and atom, with root-mean-square velocities of 7.23 and 4.80 × 10⁵ m/s. With one relaxation time, the current's spin polarisation is 43%, in favour of the majority spin.", "The remaining notes are on the crystal's structure and ground state.", "The crystal lies 27 meV per atom above another structure of this formula, one built by analogy with a form of MnCoSb, in space group Fm-3m.", "The magnetic order is undecided, since the lowest states are too close to rank with confidence."]}, "run_times": {"this_property": ["r²SCAN single point with band energies, 3 runs (3 atoms, 16×16×16 k-mesh, spin-polarised): from 15 s (bands at 56 k-points) to 27 s (bands at 320 k-points) on 4 vCPUs (AMD EPYC), summing to 60 s.", "BoltzTraP2, band interpolation and Boltzmann transport, 2 runs (3 atoms, 6 bands): 14 s (56 irreducible k-points) and 14 s (120 irreducible k-points) on 4 vCPUs (AMD EPYC).", "Together these used 5.9 vCPU-minutes."]}}